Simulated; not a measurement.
{"formula": "SrScSn", "space_group": "P4/nmm", "property": "magnetic moments under pressure", "method": {"name": "r²SCAN, from cells of slightly less and more volume with the shape and atoms relaxed, at 0 K", "program": "dft", "known_error": "In our tests of r²SCAN on three strongly magnetic metals, the net moment's fall with pressure was within 12% of the measured one in two of them, but three times too small in YFe₂, and in 29 crystals whose d ln m/d ln V was 1 or more, another meta-GGA found no magnetic order in half, and typically differed by a factor of two in the rest."}, "notes": ["The values leave out spin–orbit coupling.", "The remaining notes are on the crystal's structure and ground state.", "r²SCAN can give a metal moments that are too large, or that the real one lacks, and can choose the wrong order."], "caution": "The crystal's structure or ground state is in some doubt; see the notes after the results.", "values": {"log_moment_slope_with_log_volume": 0.18, "hydrostatic_bulk_modulus_GPa": 41.6}, "structure": {"origin_choice": 2, "cell": {"a": 4.756, "c": 8.34}, "sites": [["Sr", "2c", 0.25, 0.25, 0.347], ["Sc", "2a", 0.75, 0.25, 0], ["Sn", "2c", 0.25, 0.25, 0.7737]], "relaxed_in": "r²SCAN", "starting_structure": "a calculated one from the Alexandria database"}, "ground_state": {"method": "r²SCAN", "program": "dft", "energy_above_hull_meV_per_atom": 0, "magnetic_order": "ferromagnetic", "kind_of_order_is_decided_in_this_method": false}, "notes_on_the_results": {"notes": ["With 2% less and more volume (steps of 0.02 in ln V), and the shape and atoms relaxed, in the same magnetic order, the pressure changes by +0.87 and −0.79 GPa, which is a bulk modulus of 41.6 GPa. Each 1% of volume changes a by 0.33% and c by 0.34%.", "The integral of the spin density's size, which is 0.40 μB per atom, changes by −0.37% when squeezed and by +0.36% when stretched, so d ln m/d ln V is 0.18. The net moment doesn't change.", "The remaining notes are on the crystal's structure and ground state.", "The magnetic order is undecided, since the lowest states are too close to rank with confidence."]}, "run_times": {"this_property": ["r²SCAN relaxation in a fixed cell, 5 runs (6 atoms, 486 k-points, spin-polarised): from 7 s to 22 s (both of those: 3 steps) on 16 vCPUs, summing to 71 s."]}}